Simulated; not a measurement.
{"formula": "SrBiO2Br", "space_group": "Cmcm", "property": "point defect", "of": {"defect": "N on O's site"}, "method": {"name": "HSE06 supercell at one k-point, with the atoms held where r²SCAN left them after a search in PBEsol, and corrected for its size", "program": "VASP 6.6.1, with our DFT code for the band gap and the permittivities, and pydefect 0.10.1 for the correction"}, "notes": ["Charges from +3 to −1 were calculated, in a supercell of 60 atoms whose images lie 11.3 Å apart. There, at one mean-value k-point, away from Γ, VASP relaxed 17 defect structures with PBEsol, and then, with r²SCAN, the best at each charge that the defect held. A relaxation stops, often at its first step in the second functional, once it is predicted to gain under 4 meV more in the first or 8 meV in the second, and that gain is counted. One that runs out of steps may have up to 50 meV left. The size correction (after Kumagai and Oba) uses a static permittivity of 9.1 to 16.6 by axis.", "Each charge's spin was chosen at a k-point that splits degenerate levels, and in PBEsol unless another came close there, so a higher one may be the true one. Only the nearest neighbours are listed, so longer bonds may be left out.", "The remaining notes are on the crystal's structure and ground state.", "With spin–orbit coupling a gap in r²SCAN is usually too narrow, so it needn't be nearer the real one than the gap without."], "caution": "Some of these results are doubtful; see the notes after them.", "values": {"host_band_gap_eV": 4.25, "stable_charges": null, "transition_levels": [{"charges": "+3/+2", "above_valence_band_eV": 0.26, "below_conduction_band_eV": 4.0}, {"charges": "+2/0", "above_valence_band_eV": null, "below_conduction_band_eV": null}, {"charges": "0/-1", "above_valence_band_eV": 1.49, "below_conduction_band_eV": 2.76}]}, "structure": {"cell": {"a": 5.8, "b": 12.925, "c": 5.674}, "sites": [["Sr", "4c", 0, 0.1029, 0.25], ["Bi", "4c", 0, 0.4217, 0.25], ["O", "8e", 0.268, 0, 0], ["Br", "4c", 0, 0.7555, 0.25]], "relaxed_in": "r²SCAN", "starting_structure": "a measured one from the Crystallography Open Database"}, "ground_state": {"method": "r²SCAN", "program": "our DFT code", "energy_above_hull_meV_per_atom": 0, "magnetic_order": "none"}, "notes_on_the_results": {"notes": ["VASP then ran HSE06 on five of the defect's structures and on the perfect cell, with the atoms held. Those are the states that were stable in r²SCAN or might become so, and the hybrid hasn't tested any other charge. The valence-band top is the perfect cell's highest level, moved by r²SCAN's step from its k-point to the true top, and the gap of 4.3 eV is HSE06's by our DFT code. These values leave out spin–orbit coupling, which narrows the ground state's gap by 0.23 eV.", "The study in r²SCAN has these doubts. The closed shell at a charge of +1 came out unstable beside a stable open one, from whose structure it wasn't started. So a lower form or spin of it may have been missed, and its energy and levels aren't settled. The hybrid ran only on its structures, so a level beside a charge of +1 isn't settled here either.", "As the Fermi level rises through the gap, the defect's charge seems to go from +3 to +2, then 0, then −1. (+3/+2) lies 0.26 eV above the valence-band top and 4.00 eV below the conduction-band bottom. (+2/0) isn't settled, and came out 1.28 eV above the valence-band top and 2.97 eV below the conduction-band bottom. It takes more than one electron at once (negative U), and there the charge +1 lies 0.32 eV higher. (0/−1) lies 1.49 eV above the valence-band top and 2.76 eV below the conduction-band bottom.", "Counting from the valence-band top, the study from r²SCAN's energies, in the same gap, has (+3/+2) at 0.24 eV; (+2/0) at 1.10 eV; (0/−1) at 1.54 eV. Not all of that study's levels are settled.", "At a charge of −1, it has 2 Bi at 2.14 Å and 2 Sr at 2.48 Å, where O had 2 Bi at 2.20 Å and 2 Sr at 2.49 Å. At a charge of 0, with one unpaired electron and 79% of the atoms' spin on one N, it has 2 Bi at 2.22 Å and 2 Sr at 2.57 Å, where O had 2 Bi at 2.20 Å and 2 Sr at 2.49 Å. At a charge of +2, with one unpaired electron and 91% of the atoms' spin on one N and one O, it has 1 O at 1.33 Å and 2 Bi at 2.26 Å, where O had 2 Bi at 2.20 Å and 2 Sr at 2.49 Å (of which 2 Sr are now 3.79 Å away), and lies 1.5 Å off the site. At a charge of +3, with two unpaired electrons and 84% of the atoms' spin on one N and one O, it has 1 O at 1.24 Å, where O had 2 Bi at 2.20 Å and 2 Sr at 2.49 Å (of which 2 Sr are now 3.89 Å away and 2 Bi are now 2.43 Å away), and lies 1.6 Å off the site.", "That near the valence-band top, and at so high a charge, (+3/+2) may not lie in the gap at all, given the error of the correction for the cell's size.", "In the study in r²SCAN, the last hole at a charge of +3 is bound hardly more deeply, if at all, than one that traps itself in the perfect crystal, which gains perhaps 0.29 eV with its self-interaction avoided. So it may belong or pass to the host, and that charge may not be stable. In such a compound of Bi, HSE06's gap may be too wide as well as too narrow, and the levels' depths err with it.", "The remaining notes are on the crystal's structure and ground state.", "Without spin–orbit coupling, a wide gap in r²SCAN of an oxide of Bi is typically within about 10% of the measured edge of absorption."], "on_the_method": {"known_error": "Only two deep acceptors' levels were checked, which were 0.06 and 0.13 eV deeper than measured."}}, "run_times": {"this_property": ["Our DFT code, r²SCAN single point (10 atoms, 48 k-points): 7 s on 4 vCPUs (AMD EPYC).", "Our DFT code, HSE06 single point with band energies (10 atoms, 36 k-points, bands at 2 k-points): 43 s on 16 vCPUs (Intel Xeon).", "Our DFT code, r²SCAN single point with band energies (10 atoms, 90 k-points, bands at 4 k-points): 9 s on 4 vCPUs (Intel Xeon).", "Our DFT code, r²SCAN DFPT Γ-point phonons, permittivity and Born charges with their ground state (10 atoms, 48 k-points, further k-points of its own for the field's response): 22 s on 16 vCPUs (AMD EPYC).", "pydefect, finite-size charge corrections, 22 runs: 1 to 3 s each on 4 vCPUs, summing to 46 s.", "Its runs, timed or not, include those on the perfect crystal, and the semilocal search for the defect's structures."]}}